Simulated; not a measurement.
{"formula": "RbURuO6", "space_group": "Imma", "property": "band gap", "method": {"name": "HSE06, without phonons or spin–orbit coupling", "program": "dft", "known_error": "In our one test on a magnet of a 4d or 5d metal HSE06's gap was about 2 eV wider than the measured one, and in 44 magnetic insulators of 3d metals it missed by 0.7 eV on average."}, "notes": ["HSE06's band edges were sought on its k-mesh, at points where the ground state's bands lie at or near their edges, and where its own levels pointed to a narrower gap. So a place that symmetry doesn't fix is usually taken from those bands, and is only rough.", "Spin–orbit coupling, which is left out, may change this gap.", "Coordinates of k are in the reciprocal axes of the conventional cell.", "The remaining notes are on the crystal's structure and ground state.", "The magnetic orders were compared without spin–orbit coupling, which is strong on Ru, and can change which is lowest.", "r²SCAN can choose the wrong magnetic order, or give one to a crystal that really has none."], "structure": {"cell": {"a": 7.229, "b": 7.818, "c": 10.518}, "sites": [["Rb", "4e", 0, 0.25, 0.5974], ["U", "4a", 0, 0, 0], ["Ru", "4c", 0.25, 0.25, 0.25], ["O", "4e", 0, 0.25, 0.2962], ["O", "4e", 0, 0.25, 0.9211], ["O", "16j", 0.2054, 0.0732, 0.1232]], "relaxed_in": "r²SCAN", "starting_structure": "a calculated one from the Alexandria database"}, "values": {"band_gap_eV": 2.04, "gap_type": "indirect", "valence_top_at": "near k = (0.4, 0, 0.03)", "conduction_bottom_at": "zone-boundary point k = (0, 0, 1)", "least_direct_gap_eV": 2.16, "least_direct_gap_at": "near k = (0.42, 0.38, 0.51)", "band_gap_with_spin_orbit_eV": null}, "ground_state": {"method": "r²SCAN", "program": "dft", "energy_above_hull_meV_per_atom": 25, "band_gap_eV": 0.85, "band_gap_with_spin_orbit_eV": 0.78, "magnetic_order": "antiferromagnetic"}, "notes_on_the_results": {"notes": ["HSE06 with spin–orbit coupling isn't set up here for magnets. The change that the coupling makes in r²SCAN would leave a gap of 1.98 eV, but what it does to this partly filled shell there needn't hold in HSE06."]}, "run_times": {"this_property": ["HSE06 single point with band energies (18 atoms, 3×3×3 k-mesh, bands at 7 k-points, spin-polarised): 5.3 min on 16 vCPUs (Intel Xeon)."]}}